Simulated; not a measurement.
{"formula": "K4Cu3(HAsO4)2(AsO4)2", "space_group": "P2_1/c", "property": "electric field gradients and quadrupole couplings", "method": {"name": "r²SCAN+U (U = 3 eV on Cu)", "program": "dft", "known_error": "In our tests on 74 crystals, none a known magnet or with a U, 83 quadrupole couplings lay typically 10% from the measured ones, but small ones can be far off, and in four salts with nearly degenerate d orbitals Fe's Mössbauer splittings were mostly 1.6 to 3 times too large."}, "notes": ["The gradients are for atoms at rest. Vzz is the tensor's principal value of largest size. A coupling is the size of eQVzz/h, for the isotope's tabulated quadrupole moment Q (Stone, IAEA, INDC(NDS)-0833, 2021). A site's number counts its element's sites in the structure's order.", "The gradients are those of the magnetic state, whose order, uneven filling of the orbitals or slight distortion can give a site a gradient or an asymmetry that the structure's symmetry forbids. Where it makes a site's atoms differ, the largest is given. An NQR line leaves out the hyperfine field of that order, which would split it.", "Our tests had no ²H. Where water or a CH₃, NH₃ or NH₄ group turns, a measured coupling is an average, and can be far smaller.", "The remaining notes are on the crystal's structure and ground state.", "In our tests on ten oxides and oxychlorides of divalent Cu, the gap in r²SCAN with a U missed measured ones by 0.4 eV on average, and was from 1.0 too narrow to 0.4 too wide.", "r²SCAN+U can choose the wrong magnetic order, or give one to a crystal that really has none."], "caution": "Some of these results are doubtful; see the notes after them.", "values": {"sites": {"K1": {"Vzz_1e21_V_per_m2": -1.67, "asymmetry": 0.66, "isotope": "39K", "quadrupole_coupling_size_MHz": 2.44, "highest_NQR_line_MHz": 1.3}, "K2": {"Vzz_1e21_V_per_m2": -1.57, "asymmetry": 0.76, "isotope": "39K", "quadrupole_coupling_size_MHz": 2.28, "highest_NQR_line_MHz": 1.25}, "Cu1": {"Vzz_1e21_V_per_m2": -10.6, "asymmetry": 0.38, "Vzz_axis": "at 90° to its shortest bond (to O)", "isotope": "63Cu", "quadrupole_coupling_size_MHz": 56.6, "highest_NQR_line_MHz": 28.9}, "Cu2": {"Vzz_1e21_V_per_m2": -16.4, "asymmetry": 0.05, "Vzz_axis": "at 84° to its shortest bond (to O)", "isotope": "63Cu", "quadrupole_coupling_size_MHz": 87.0, "highest_NQR_line_MHz": 43.5}, "H": {"Vzz_1e21_V_per_m2": 1.66, "asymmetry": 0.17, "isotope": "2H", "quadrupole_coupling_size_MHz": 0.115, "highest_NQR_line_MHz": 0.091}, "As1": {"Vzz_1e21_V_per_m2": -9.32, "asymmetry": 0.7, "isotope": "75As", "quadrupole_coupling_size_MHz": 70.1, "highest_NQR_line_MHz": 37.8}, "As2": {"Vzz_1e21_V_per_m2": -1.66, "asymmetry": 0.9, "isotope": "75As", "quadrupole_coupling_size_MHz": 12.5, "highest_NQR_line_MHz": 7.03}, "O1": {"Vzz_1e21_V_per_m2": -11.5, "asymmetry": 0.94, "isotope": "17O", "quadrupole_coupling_size_MHz": 7.11, "highest_NQR_line_MHz": 1.9}, "O2": {"Vzz_1e21_V_per_m2": 14.2, "asymmetry": 0.18, "isotope": "17O", "quadrupole_coupling_size_MHz": 8.77, "highest_NQR_line_MHz": 2.62}, "O3": {"Vzz_1e21_V_per_m2": 12.8, "asymmetry": 0.42, "isotope": "17O", "quadrupole_coupling_size_MHz": 7.92, "highest_NQR_line_MHz": 2.3}, "O4": {"Vzz_1e21_V_per_m2": 12.2, "asymmetry": 0.31, "isotope": "17O", "quadrupole_coupling_size_MHz": 7.56, "highest_NQR_line_MHz": 2.23}, "O5": {"Vzz_1e21_V_per_m2": 13.0, "asymmetry": 0.49, "isotope": "17O", "quadrupole_coupling_size_MHz": 8.07, "highest_NQR_line_MHz": 2.32}, "O6": {"Vzz_1e21_V_per_m2": 11.6, "asymmetry": 0.97, "isotope": "17O", "quadrupole_coupling_size_MHz": 7.16, "highest_NQR_line_MHz": 1.9}, "O7": {"Vzz_1e21_V_per_m2": 12.3, "asymmetry": 0.34, "isotope": "17O", "quadrupole_coupling_size_MHz": 7.58, "highest_NQR_line_MHz": 2.22}, "O8": {"Vzz_1e21_V_per_m2": 12.2, "asymmetry": 0.24, "isotope": "17O", "quadrupole_coupling_size_MHz": 7.56, "highest_NQR_line_MHz": 2.24}}}, "structure": {"cell": {"a": 9.45, "b": 10.027, "c": 9.65, "beta": 118.21}, "sites": [["K", "4e", 0.2629, 0.006, 0.8228], ["K", "4e", 0.4068, 0.1229, 0.3386], ["Cu", "2a", 0, 0, 0], ["Cu", "4e", 0.1173, 0.6541, 0.879], ["H", "4e", 0.3792, 0.1985, 0.6202], ["As", "4e", 0.1017, 0.207, 0.4545], ["As", "4e", 0.3154, 0.668, 0.689], ["O", "4e", 0.007, 0.1494, 0.8582], ["O", "4e", 0.0557, 0.0743, 0.3397], ["O", "4e", 0.0854, 0.1955, 0.6207], ["O", "4e", 0.2163, 0.5395, 0.567], ["O", "4e", 0.2486, 0.6795, 0.1092], ["O", "4e", 0.3021, 0.2491, 0.518], ["O", "4e", 0.3163, 0.6541, 0.8652], ["O", "4e", 0.4929, 0.141, 0.7719]], "relaxed_in": "r²SCAN+U (U = 3 eV on Cu)", "starting_structure": "a calculated one from the Materials Project"}, "ground_state": {"method": "r²SCAN+U", "program": "dft", "energy_above_hull_meV_per_atom": 0, "magnetic_order": "antiferromagnetic"}, "notes_on_the_results": {"notes": ["By Löwdin's projections, Cu1's d orbitals hold 9.26 electrons, and dxy + dx²−y² − (dxz + dyz)/2 − dz² is −0.64, with z along the axis of Vzz; Cu2's d orbitals hold 9.24 electrons, and dxy + dx²−y² − (dxz + dyz)/2 − dz² is −0.68, with z along the axis of Vzz. These counts move charge from anions to cations, so they compare only between sites with like neighbours, and to about 0.03 electron. A positive imbalance makes Vzz more positive, but uneven p orbitals, which aren't counted, often outweigh it.", "Where the asymmetry is near 1, Vzz's sign and axis say little.", "The remaining notes are on the crystal's structure and ground state.", "The electrons with a U may settle in several states, and this is the lowest that a search found in this cell."]}, "run_times": {"this_property": ["r²SCAN+U single point with electric field gradients (58 atoms, 60 k-points, spin-polarised): 3.5 min on 16 vCPUs (AMD EPYC).", "r²SCAN+U single point (58 atoms, 60 k-points, spin-polarised): 4.6 min on 16 vCPUs (AMD EPYC).", "Together these used 2.2 vCPU-hours."]}}